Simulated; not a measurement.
{"property": "XPS core-level shifts at a defect", "host": "bixbyite Y₂O₃", "formula": "Y2O3", "space_group": "Ia-3", "defect": "Al on a site of Y", "symbol": "Al_Y(0)", "charge": 0, "series": ["Core-level shifts of the host's atoms around a guest on a site of Y in bixbyite Y₂O₃"], "method": "Every value is calculated by DFT, and not measured, in the plane-wave PAW program VASP 6.6.1. The cell has 160 sites, on a lattice from r²SCAN in our DFT code, with one mean-value k-point, a cutoff of 410 eV and the PAW files Al_GW, O and Y_sv. The start is the lowest state of this charge in an earlier search of many sites, shapes and spins, in r²SCAN and HSE06. Its relaxation is in the meta-GGA r²SCAN, as a closed shell. That state's bonds, charges and core levels are used to choose at most three atoms, within 5.5 Å of the defect. On that structure, r²SCAN, the screened hybrid HSE06 and the GGA PBEsol give each one's binding energy as the difference of two total energies (ΔSCF), without and with a whole core hole. Its electron leaves the cell, the valence electrons relax, and the atoms and the other core electrons are held. The hole has no spin, and there is no spin–orbit coupling. Such an energy holds a constant of the PAW file, so only its shift is given, from a reference in the same supercell. Our own code aligns each cell with the perfect one by its far atoms' core levels, and takes out the potential of a charged defect's images, as Kumagai and Oba's point charges (Phys. Rev. B 89, 195205) in the crystal's calculated static permittivity. Bader charges are from critic2, with the smooth valence density summed in the whole density's basins, so they can differ from all-electron ones. The warm-ups start from neutral atoms' density, which in a charged cell draws a harmless warning from VASP's mixer (BRMIX).", "definitions": "A positive shift is to a higher binding energy. It's that between two peaks of one sample, with one Fermi level, in the limit of few defects. A defect that moves the Fermi level also moves all the peaks together, which isn't counted. A charged defect's own potential is counted, with no screening by free carriers or by a nearby defect of the other sign. The initial-state part is from the Kohn–Sham core level in the ground state, and the screening part is the rest, which is negative where the electrons screen the hole better than at the reference. The final state is the one that an SCF with a closed shell reached, and there are no satellites, widths or intensities. Few atoms lie beside a dilute defect, so a shift doesn't show that its peak could be seen. A small v is a vacancy.", "lab_check": "This method missed its lab check, whose mark was a mean miss of 25%. On 36 shifts of a host's atom with one or two known bonds changed, r²SCAN's mean miss was 0.63 eV, or 56% of the measured shifts' mean size (59% in HSE06 and 52% in PBEsol). Of the 34 that were measured at 0.3 eV or more, it gave 33 the right sign and 1 almost no shift, but it gave the smaller shift of Si–H in silicon the wrong sign. All are lines of O, C, Si, Ge or As, so no metal's line was checked, and none was measured at a lone defect in a bulk crystal. They are of the same bond at a surface, at an interface or in a film, where its strain, screening and charge differ. Our shift was too large in 13 of the 14 where our defect was charged (mostly O–H), and too small in 15 of the 22 where it was neutral. On 6 shifts between two forms of a guest, mostly in heavily doped or implanted samples, r²SCAN's mean miss was 2.55 eV (89%), with every sign right. Most of that miss is from two shifts in SiO₂ between forms of opposite charge, which it made about 2.5 times too large.", "known_error": "In our tests in r²SCAN, a cell about twice as large moved 35 shifts at 16 charged defects by a mean 0.02 eV (1.5% of their mean size) and at most 0.08, and 12 shifts at 6 neutral ones by a mean 0.04 eV (6%) and at most 0.15, at a deep defect in silicon. A cutoff of 600 eV with harder PAW files for the light elements moved 20 shifts by a mean 0.01 eV (0.7%). Like atoms' core levels in the perfect cells differ by up to 0.04 eV, and mostly by under 0.01, so a shift of under 0.1 eV means little. Searching 61 defects again, with three times the random moves, found a lower state at 7 of their 183 stable charges (4%).", "notes": ["Al's own line isn't given, as this defect is the reference for Al's other forms in this crystal."], "lines": [{"line": "O 1s", "atom": "O2", "which": "the O whose bonds the defect changes most, or one of several such, which is on or near a site of its own, 1.8 Å from the nearest part of the defect", "neighbours_in_r²SCAN": "1 Al at 1.85 Å and 3 Y at 2.36 to 2.40 Å", "Bader_charge_in_r²SCAN_e": -1.56, "against": "the line of O in the perfect crystal", "shift_eV": {"r²SCAN": 0.35, "HSE06": 0.35, "PBEsol": 0.31}, "agreement_between_methods": "The three methods agree on the sign. They span 0.04 eV, or 12% of their mean size.", "parts_in_r²SCAN_eV": {"initial_state": 0.15, "screening": 0.2}, "alignment_and_images_included_in_r²SCAN_eV": -0.02, "reference_sites_in_r²SCAN": [{"neighbours": "4 Y at 2.25 to 2.33 Å", "Bader_charge_e": -1.47}]}, {"line": "O 1s", "atom": "O7", "which": "of the O at and around the defect, the one with the largest initial-state shift, which is on or near a site of its own, 2.8 Å from the nearest part of the defect", "neighbours_in_r²SCAN": "3 Y at 2.15 to 2.18 Å", "Bader_charge_in_r²SCAN_e": -1.44, "against": "the line of O in the perfect crystal", "shift_eV": {"r²SCAN": -0.51, "HSE06": -0.54, "PBEsol": -0.48}, "agreement_between_methods": "The three methods agree on the sign. They span 0.06 eV, or 12% of their mean size.", "parts_in_r²SCAN_eV": {"initial_state": -0.48, "screening": -0.03}, "alignment_and_images_included_in_r²SCAN_eV": -0.02, "reference_sites_in_r²SCAN": [{"neighbours": "4 Y at 2.25 to 2.33 Å", "Bader_charge_e": -1.47}]}, {"line": "Y 3d", "atom": "Y18", "which": "of the Y at and around the defect, the one with the largest initial-state shift, which is on or near a site of its own, 3.9 Å from the nearest part of the defect", "neighbours_in_r²SCAN": "6 O at 2.22 to 2.45 Å", "Bader_charge_in_r²SCAN_e": 2.2, "against": "the line of Y on the same kind of site in the perfect crystal", "shift_eV": {"r²SCAN": 0.3, "HSE06": 0.31, "PBEsol": 0.27}, "shift_from_the_mean_line_of_all_its_sites_eV": {"r²SCAN": 0.27, "HSE06": 0.29, "PBEsol": 0.25}, "agreement_between_methods": "The three methods agree on the sign. They span 0.04 eV, or 14% of their mean size.", "parts_in_r²SCAN_eV": {"initial_state": 0.32, "screening": -0.02}, "alignment_and_images_included_in_r²SCAN_eV": -0.02, "reference_sites_in_r²SCAN": [{"share": 0.25, "neighbours": "6 O at 2.28 Å", "Bader_charge_e": 2.21, "shift_from_the_mean_eV": 0.08}, {"is_this_atom's": true, "share": 0.75, "neighbours": "6 O at 2.25 to 2.33 Å", "Bader_charge_e": 2.2, "shift_from_the_mean_eV": -0.03}]}], "structure_in_r²SCAN": {"shape": "One Al lies on a 6-fold site of Y, with 4 O at 1.85 to 1.89 Å. The site of Y that holds Al is of kind 2 of 2, which has 6 O at 2.25 to 2.33 Å in the perfect crystal.", "largest_force_eV_per_Å": 0.02, "triplet_above_the_closed_shell_at_this_structure_and_k_point_eV": 4.74, "nearest_and_most_shifted_atoms": {"columns": "atom, x, y and z (Å from the defect's middle), Bader charge (e), and initial-state shift (eV; O 1s and Y 3d) from its own site in the perfect crystal, or for one of the defect's own atoms from its reference", "rows": ["Al1 0.000 0.000 0.000 +2.48 –", "O2 1.190 0.958 -1.038 -1.56 +0.15", "O3 1.189 -0.959 1.039 -1.56 +0.15", "O4 -0.848 -1.141 -1.245 -1.57 +0.11", "O5 -0.847 1.140 1.246 -1.57 +0.11", "O6 -1.674 1.694 -1.469 -1.44 -0.48", "O7 -1.675 -1.696 1.471 -1.44 -0.48", "Y8 0.046 2.312 -2.651 +2.19 -0.15", "Y9 0.046 -2.312 2.652 +2.19 -0.15", "Y10 -2.526 0.043 -2.600 +2.21 +0.08", "Y11 -2.526 -0.044 2.600 +2.21 +0.08", "Y12 -2.538 2.611 0.277 +2.19 -0.05", "Y13 -2.538 -2.612 -0.276 +2.19 -0.05", "Y14 2.687 0.022 2.635 +2.21 +0.12", "Y15 2.688 -0.022 -2.634 +2.21 +0.12", "Y16 2.694 2.637 -0.340 +2.20 +0.12", "Y17 0.099 2.945 2.601 +2.20 +0.32", "Y18 0.099 -2.946 -2.600 +2.20 +0.32"]}, "primitive_cell_Å": ["5.3045 5.3045 5.3045", "5.3045 -5.3045 -5.3045", "-5.3045 5.3045 -5.3045"], "supercell_matrix": [[-1, 1, 0], [0, -1, 1], [1, 2, 1]], "nearest_image_Å": 15}, "run_times": ["r²SCAN relaxation in VASP, with core levels and a triplet's single point (160 atoms): 1,263 s on 16 vCPUs (Intel Xeon).", "r²SCAN relaxation of the perfect cell in VASP, with core levels and Bader charges (160 atoms): 566 s on 16 vCPUs (AMD EPYC).", "r²SCAN single point in VASP, and its Bader charges in critic2, 2 runs (160 atoms): 505 to 779 s each on 16 vCPUs (AMD EPYC).", "r²SCAN single points without a core hole and with each, in VASP, from a semilocal warm-up, 3 runs (160 atoms): 897 to 4,281 s each on 16 vCPUs (AMD EPYC).", "HSE06 single point without a core hole, in VASP, from a semilocal warm-up, 2 runs (160 atoms): 3,844 to 4,765 s each on 16 vCPUs (AMD EPYC).", "HSE06 single point with a core hole, in VASP, from a semilocal warm-up, 6 runs (160 atoms): 2,865 to 4,084 s each on 16 vCPUs (AMD EPYC, Intel Xeon).", "PBEsol single points without a core hole and with each, in VASP, from a semilocal warm-up, 3 runs (160 atoms): 494 to 1,552 s each on 16 vCPUs (AMD EPYC).", "PBEsol single point without a core hole, in VASP, from a semilocal warm-up (160 atoms): 256 s on 16 vCPUs (AMD EPYC)."]}